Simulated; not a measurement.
{"formula": "MnPd2Te6", "space_group": "C2/m", "property": "Bader charges", "method": {"name": "r²SCAN+rVV10, with Bader's analysis of the density", "program": "our DFT code", "known_error": "In our tests on over 100 crystals, our DFT code's and VASP's mean charges of an element differed by 0.01 e in the median, and by about 0.3 e at most, in perchlorates, where our DFT code's match a calculation with all the electrons."}, "notes": ["Sites are numbered by element in the order of the structure's list, and are given only where an element's atoms differ by 0.05 e or more.", "A Bader charge is not an oxidation state: in a salt it's usually smaller, and in an alloy it also counts how the atoms share the space.", "Our own script averages the atoms' charges, and gives any maximum of the density on a bond between two like atoms of a non-metal or metalloid to those atoms.", "Electrons between the atoms, as in an electride, count as an atom's unless the density has a maximum there.", "The values leave out spin–orbit coupling.", "The remaining notes are on the crystal's structure and ground state.", "r²SCAN+rVV10 can give a metal moments that are too large, or that the real one lacks, and can choose the wrong order."], "caution": "The crystal's structure or ground state is in some doubt; see the notes after the results.", "values": {"mean_charges_e": {"Mn": 0.86, "Pd": -0.15, "Te": -0.09}, "charges_of_unlike_sites_e": {"Te1": -0.11, "Te2": -0.28, "Te3": 0.11}, "mean_basin_volumes_Å3": {"Mn": 12.3, "Pd": 17.7, "Te": 32.1}}, "structure": {"cell": {"a": 12.014, "b": 3.979, "c": 11.079, "beta": 115}, "sites": [["Mn", "2a", 0, 0, 0], ["Pd", "4i", 0.3344, 0, 0.6681], ["Te", "4i", 0.0015, 0, 0.7567], ["Te", "4i", 0.3302, 0, 0.9093], ["Te", "4i", 0.3306, 0, 0.4252]], "relaxed_in": "r²SCAN+rVV10", "starting_structure": "a calculated one from the Alexandria database"}, "ground_state": {"method": "r²SCAN+rVV10", "program": "our DFT code", "energy_above_hull_meV_per_atom": 55, "magnetic_order": "ferromagnetic", "kind_of_order_is_decided_in_this_method": false}, "notes_on_the_results": {"notes": ["The remaining notes are on the crystal's structure and ground state.", "The magnetic order is undecided, since the lowest states are too close to rank with confidence."]}, "run_times": {"this_property": ["Our DFT code, r²SCAN+rVV10 single point with Bader charges (9 atoms, 600 k-points, spin-polarised): 93 s on 16 vCPUs (AMD EPYC)."]}}